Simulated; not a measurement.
{"series": "the Si 2p line of Si that is bonded to three Si and one O at an interface, from that of the Si there, by the stack", "what_changes": "the stack, and the atom's own place and strain", "about": "These values are gathered from the members' own records, and the series may have further members that aren't given here. A pair of members is compared in the methods that have both. The methods disagree on it if two put it in opposite orders, each by more than any stated margin, and it's otherwise too close to tell if one is within that margin. Signs are counted likewise. A percentage is null where the mean size is within the margin. Agreement between methods doesn't show that they're right.", "quantities": [{"quantity": "its shift, in eV", "methods_and_checks": ["XPS binding energies by ΔSCF in VASP 6.6.1, with plane waves to 420 eV and PAW potentials, in the screened hybrid HSE06, the meta-GGA r²SCAN and the GGA PBEsol, each self-consistent. A binding energy is the total energy with one core electron taken from one atom, less the ground state's, with the atoms held. The valence electrons relax about the hole. The hole is spherical and has no spin, and the other core electrons are frozen, so there are no multiplets, spin–orbit splittings, satellites or widths. The structures were relaxed beforehand in our DFT code's HSE06. The runs have the one k-point (¼, ¼, ¼). The electron leaves the cell, and the hole's periodic images are removed by this study's own solution of Komsa and Pasquarello's model, with the layers' calculated optical permittivities. That leaves a lone hole at its nearest interface, with the thick layer on each side going on for ever, and with any layer of under 8.5 Å between them as it is. No layer has free carriers. Each binding energy is calculated as a difference from the same line in a gas, and put on an absolute scale by the measured Si 2p at 107.3 eV in SiH₄ (as given in Ozaki, arXiv:1607.05544, 2016). A shift uses no measured value. The valence edge of Si is its bulk's, at the layer's middle in the clean stack, in each functional's own bands, and a crystal's includes spin–orbit coupling. Its distance from this cell's last filled level is our DFT code's, with r²SCAN's for PBEsol. A measurement from the Fermi level is higher by that level's height over the edge. Against measurements, this study's HSE06 values (r²SCAN's at metals) were off on average by 0.32 eV (28.4%) in 55 shifts of atoms at interfaces or defects (with the right sign in 50 of the 51 of 0.3 eV or more), 0.33 eV (12.1%) in 16 shifts between layers (with the right sign in 16 of the 16 of 0.3 eV or more) and 0.42 eV (42% of a typical shift of 1 eV) in 38 lines counted from another element's or from a metal's Fermi level. Our marks are 25% with nine right signs in ten for each of the first two groups, and 0.5 eV for the third. By those, the first misses. Without GeO₂'s values, whose miss led us to change Ge's PAW file, the first group was 0.29 eV (26.6%) off, and the first misses. 49 more measured values have no calculated one. A measured peak's assignment to a bonding is itself often inferred, and some were measured on another shell, as Ga's and Ge's 3d. Of the shifts in the first two groups, Si's 36 were 0.20 eV (10.8%) off. As a test of the frozen core, HSE06's shifts between gas molecules were set against all-electron ΔSCF in PySCF: Si 2p was, on average over 5 shifts, 0.26 eV (12%) too large. Each value is one atom's, in one small model, and atoms of one bonding differ by a few tenths of an eV in a glass. The core is frozen but for the hole."], "members": [{"member": "Si11 in a stack of SiO₂ on Si(111) (model 2), 0.9 Å into the Si from interface 2", "HSE06": 0.94, "r²SCAN": 0.95, "PBEsol": 0.83}, {"member": "Si11 in a stack of nitrided SiO₂ on Si(110), 1.1 Å into the Si from interface 2", "HSE06": 0.83, "r²SCAN": 0.85, "PBEsol": 0.74}, {"member": "Si110 in a stack of Si₄O₅N₂ on Si(001), 1.1 Å into the Si from interface 1", "HSE06": 1.04, "r²SCAN": 1.05, "PBEsol": 0.93}, {"member": "Si111 in a stack of Si₂N₂O on Si(001), 1.1 Å into the Si from interface 1", "HSE06": 1.22, "r²SCAN": 1.22, "PBEsol": 1.09}, {"member": "Si112 in a stack of SiO₂ on Si(110), 1.0 Å into the Si from interface 1", "HSE06": 0.83, "r²SCAN": 0.83, "PBEsol": 0.74}, {"member": "Si126 in a stack of nitrided SiO₂ on Si(001), 1.2 Å into the Si from interface 1", "HSE06": 0.8, "r²SCAN": 0.8, "PBEsol": 0.7}, {"member": "Si127 in a stack of SiO₂ on Si(001), 1.2 Å into the Si from interface 1", "HSE06": 1.09, "r²SCAN": 1.1, "PBEsol": 0.97}, {"member": "Si139 in a stack of SiO₂ on Si(111), 1.0 Å into the Si from interface 1", "HSE06": 0.95, "r²SCAN": 0.96, "PBEsol": 0.83}, {"member": "Si18 in a stack of SiO₂ on Si(001) (model 2), 2.3 Å into the Si from interface 2", "HSE06": 0.88, "r²SCAN": 0.89, "PBEsol": 0.78}, {"member": "Si18 in a stack of SiO₂ on Si(001) (model 4), 2.0 Å into the Si from interface 2", "HSE06": 0.81, "r²SCAN": 0.82, "PBEsol": 0.72}, {"member": "Si19 in a stack of SiO₂ on Si(001), 2.2 Å into the Si from interface 2", "HSE06": 0.49, "r²SCAN": 0.52, "PBEsol": 0.43}, {"member": "Si2 in a stack of SiO₂ on Si(110) (model 2), 2.0 Å into the Si from interface 2", "HSE06": 0.65, "r²SCAN": 0.68, "PBEsol": 0.58}, {"member": "Si5 in a stack of HfO₂/SiO₂ on Si(001) (model 2), 0.5 Å into the Si from interface 4", "note": "The disorder of so small a cell leaves a built-in field of about 0.6 V/nm in the film, in HSE06, which shifts its levels with depth.", "HSE06": 1.07, "r²SCAN": 1.08, "PBEsol": 0.97}, {"member": "Si5 in a stack of HfO₂/SiO₂ on Si(001), 0.6 Å into the Si from interface 4", "HSE06": 0.97, "r²SCAN": 0.99, "PBEsol": 0.88}, {"member": "Si5 in a stack of HfSiO₄ on Si(001), 0.4 Å into the Si from interface 2", "HSE06": 0.83, "r²SCAN": 0.83, "PBEsol": 0.73}, {"member": "Si5 in a stack of Hf₀.₅Zr₀.₅O₂/SiO₂ on Si(001), 0.6 Å into the Si from interface 4", "HSE06": 0.98, "r²SCAN": 0.99, "PBEsol": 0.89}, {"member": "Si5 in a stack of ZrO₂/SiO₂ on Si(001), 0.6 Å into the Si from interface 4", "HSE06": 0.98, "r²SCAN": 0.99, "PBEsol": 0.89}, {"member": "Si6 in a stack of HfO₂/SiO₂ on Si(110), 0.6 Å into the Si from interface 4", "HSE06": 0.87, "r²SCAN": 0.88, "PBEsol": 0.79}, {"member": "Si8 in a stack of La-doped HfO₂/SiO₂ on Si(001), 0.6 Å into the Si from interface 4", "HSE06": 0.96, "r²SCAN": 0.98, "PBEsol": 0.88}, {"member": "Si8 in a stack of SiO₂ on Si(001) (model 3), 0.8 Å into the Si from interface 2", "note": "The disorder of so small a cell leaves a built-in field of about 0.5 V/nm in the film, in HSE06, which shifts its levels with depth.", "HSE06": 0.99, "r²SCAN": 1.0, "PBEsol": 0.89}, {"member": "Si8 in a stack of SiO₂ on squeezed Si(001), 0.8 Å into the Si from interface 2", "note": "The disorder of so small a cell leaves a built-in field of about 0.5 V/nm in the film, in HSE06, which shifts its levels with depth.", "HSE06": 0.96, "r²SCAN": 0.97, "PBEsol": 0.86}, {"member": "Si89 in a stack of SiO₂ on Si(001) (model 3), 2.4 Å into the Si from interface 1", "note": "The disorder of so small a cell leaves a built-in field of about 0.5 V/nm in the film, in HSE06, which shifts its levels with depth.", "HSE06": 0.52, "r²SCAN": 0.53, "PBEsol": 0.45}, {"member": "Si89 in a stack of SiO₂ on squeezed Si(001), 2.4 Å into the Si from interface 1", "note": "The disorder of so small a cell leaves a built-in field of about 0.5 V/nm in the film, in HSE06, which shifts its levels with depth.", "HSE06": 0.53, "r²SCAN": 0.55, "PBEsol": 0.46}, {"member": "Si90 in a stack of SiO₂ on stretched Si(001), 2.0 Å into the Si from interface 1", "note": "The disorder of so small a cell leaves a built-in field of about 0.5 V/nm in the film, in HSE06, which shifts its levels with depth.", "HSE06": 0.73, "r²SCAN": 0.73, "PBEsol": 0.64}, {"member": "Si94 in a stack of Al₂O₃/SiO₂ on Si(001), 0.6 Å into the Si from interface 1", "HSE06": 1.03, "r²SCAN": 1.04, "PBEsol": 0.93}, {"member": "Si95 in a stack of Al-doped HfO₂/SiO₂ on Si(001), 0.6 Å into the Si from interface 1", "HSE06": 0.95, "r²SCAN": 0.97, "PBEsol": 0.86}, {"member": "Si95 in a stack of HfO₂/nitrided SiO₂ on Si(001), 0.4 Å into the Si from interface 1", "HSE06": 1.21, "r²SCAN": 1.17, "PBEsol": 1.02}, {"member": "Si98 in a stack of Al₂O₃ on Si(001), 0.7 Å into the Si from interface 1", "note": "The disorder of so small a cell leaves a built-in field of about 0.7 V/nm in the film, in HSE06, which shifts its levels with depth.", "HSE06": 0.89, "r²SCAN": 0.9, "PBEsol": 0.79}, {"member": "Si99 in a stack of HfO₂ on Si(001), 0.5 Å into the Si from interface 1", "HSE06": 0.7, "r²SCAN": 0.71, "PBEsol": 0.61}], "agreement": {"margin": 0.1, "all methods": {"on_each_member's_sign": {"agree": 29, "disagree": 0}, "on_each_pair's_order": {"agree": 259, "disagree": 0, "too_close_to_tell": 147}}, "r²SCAN against HSE06": {"on_each_member's_sign": {"agree": 29, "disagree": 0}, "on_each_pair's_order": {"agree": 273, "disagree": 0, "too_close_to_tell": 133}, "mean_difference": 0.00966, "mean_absolute_difference_as_percent_of_the_mean_size": 1.4, "mean_absolute_difference_in_changes_between_members_as_percent_of_their_mean_size": 5.5}, "PBEsol against HSE06": {"on_each_member's_sign": {"agree": 29, "disagree": 0}, "on_each_pair's_order": {"agree": 259, "disagree": 0, "too_close_to_tell": 147}, "mean_difference": -0.0972, "mean_absolute_difference_as_percent_of_the_mean_size": 11.0, "mean_absolute_difference_in_changes_between_members_as_percent_of_their_mean_size": 11.2}}}]}